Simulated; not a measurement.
{"formula": "LaY2PuS4", "space_group": "P2/m", "property": "plasma frequency and Fermi velocity", "method": {"name": "r²SCAN", "program": "The DFT code and BoltzTraP2 26.3.1", "known_error": "In our tests on 28 metals, its plasma frequencies missed the measured ones by 13% in the median and were mostly too high, most of all in the magnets Fe and FeSn, at 1.7 and 2.6 times the measured."}, "notes": ["BoltzTraP2 interpolated the bands from 3204 irreducible k-points. The sums over the Fermi surface are at 300 K, without spin–orbit coupling. The plasma frequency is Drude's, unscreened. All electrons are taken to have one mean free path λ, which isn't calculated. Correlations that make electrons heavier are left out.", "In reality an actinide's 5f bands are much changed by spin–orbit coupling and by correlation, which are left out, so these figures are only a rough guide wherever those bands reach the Fermi level.", "These are the figures of the magnetic order that is given, and can change much with that order.", "The remaining notes are on the crystal's structure and ground state.", "A partly filled 5f shell has several states in r²SCAN, and a calculation can end in one that is up to 0.1 eV per atom above the lowest, with another gap and another ranking of the magnetic orders. In our tests, r²SCAN's volumes for metals with moments on plutonium ran from 6% too small to 10% too large.", "The ground state's moments on plutonium are the spins alone, without the orbital moments that spin–orbit coupling brings. The real moments on plutonium, and their order, may be quite different, and in many such metals they vanish.", "DFT can miss strong correlation in the 5f bands of plutonium, so the real states at the Fermi level may be quite different.", "r²SCAN can give a metal moments that are too large, or that the real one lacks, and can choose the wrong order."], "values": {"plasma_frequency_eV": 2.88, "rms_fermi_velocity_1e5_m_per_s": 3.6, "resistivity_times_mean_free_path_1e-16_ohm_m2": 23.9, "lowest_plasma_frequency_eV": 2.61, "highest_plasma_frequency_eV": 3.1, "resistivity_times_mean_free_path_along_best_axis_1e-16_ohm_m2": 21.0, "resistivity_times_mean_free_path_along_worst_axis_1e-16_ohm_m2": 27.9}, "structure": {"cell": {"a": 6.89, "b": 3.975, "c": 6.983, "beta": 109.2}, "sites": [["La", "1a", 0, 0, 0], ["Y", "1f", 0, 0.5, 0.5], ["Y", "1g", 0.5, 0, 0.5], ["Pu", "1e", 0.5, 0.5, 0], ["S", "2m", 0.2504, 0, 0.7368], ["S", "2n", 0.2605, 0.5, 0.2671]], "relaxed_in": "r²SCAN", "starting_structure": "a calculated one from the Alexandria database"}, "ground_state": {"method": "r²SCAN", "program": "dft", "energy_above_hull_meV_per_atom": 5, "magnetic_order": "antiferromagnetic"}, "notes_on_the_results": {"notes": ["The plasma frequency is 3.10 eV along b, 2.92 at 9° from [10−1] and 2.61 at 10° from [101], with a root mean square of 2.88. On their own k-mesh, these sums have 0.56 states per eV and atom at the Fermi level.", "The resistivity times λ is 21.0 × 10⁻¹⁶ Ω m² along b, 23.6 at 11° from [10−1] and 27.9 at 12° from [101], with a harmonic mean of 23.9."]}, "run_times": {"this_property": ["r²SCAN single point with band energies, 14 runs (16 atoms, 264 k-points, spin-polarised): from 63 s (bands at 320 k-points) to 7.3 min (bands at 641 k-points) on 16 vCPUs, summing to 47 min.", "BoltzTraP2, band interpolation and Boltzmann transport, 4 runs (16 atoms, 20 bands): from 3 s (59 irreducible k-points) to 12 s (1,170 irreducible k-points) on 4 vCPUs (AMD EPYC), summing to 25 s.", "BoltzTraP2, band interpolation and Boltzmann transport (16 atoms, 20 bands, 3,204 irreducible k-points): 40 s on 32 vCPUs (AMD EPYC).", "Together these used 13 vCPU-hours."]}}